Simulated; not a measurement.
{"formula": "Sc3Rh3Ge2As", "space_group": "P-62m", "property": "Bader charges", "method": {"name": "r²SCAN, with Bader's analysis of the density", "program": "our DFT code", "known_error": "In our tests on over 100 crystals, our DFT code's and VASP's mean charges of an element differed by 0.01 e in the median, and by about 0.3 e at most, in perchlorates, where our DFT code's match a calculation with all the electrons."}, "notes": ["A Bader charge is not an oxidation state: in a salt it's usually smaller, and in an alloy it also counts how the atoms share the space.", "Our own script averages the atoms' charges, and gives any maximum of the density on a bond between two like atoms of a non-metal or metalloid to those atoms.", "Electrons between the atoms, as in an electride, count as an atom's unless the density has a maximum there."], "values": {"mean_charges_e": {"Sc": 1.6, "Rh": -0.78, "Ge": -1.0, "As": -0.46}, "mean_basin_volumes_Å3": {"Sc": 10.7, "Rh": 19.4, "Ge": 20.4, "As": 16.7}}, "structure": {"cell": {"a": 6.618, "c": 3.897}, "sites": [["Sc", "3f", 0.4198, 0, 0], ["Rh", "3g", 0.7558, 0, 0.5], ["Ge", "2d", "1/3", "2/3", 0.5], ["As", "1a", 0, 0, 0]], "relaxed_in": "r²SCAN", "starting_structure": "a calculated one from the Open Quantum Materials Database"}, "ground_state": {"method": "r²SCAN", "program": "our DFT code", "energy_above_hull_meV_per_atom": 64, "magnetic_order": "none"}, "run_times": {"this_property": ["Our DFT code, r²SCAN single point with Bader charges (9 atoms, 832 k-points): 33 s on 4 vCPUs (AMD EPYC)."]}}